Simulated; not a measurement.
{"formula": "YRu2GeP", "space_group": "I4mm", "property": "band gap", "method": {"name": "HSE06, without phonons or spin–orbit coupling", "program": "dft", "known_error": "In our tests HSE06 closed several narrow gaps, of up to 0.3 eV, and an optical one of 0.75 eV. A zero can also be false where the real crystal has a lower symmetry."}, "structure": {"cell": {"a": 4.126, "c": 9.725}, "sites": [["Y", "2a", 0, 0, 0], ["Ru", "4b", 0, 0.5, 0.2408], ["Ge", "2a", 0, 0, 0.3755], ["P", "2a", 0, 0, 0.6332]], "relaxed_in": "r²SCAN", "starting_structure": "a calculated one from the Open Quantum Materials Database"}, "values": {"band_gap_eV": 0.0}, "ground_state": {"method": "r²SCAN", "program": "dft", "energy_above_hull_meV_per_atom": 0, "band_gap_eV": 0.0, "magnetic_order": "none"}, "run_times": {"this_property": ["HSE06 single point with band energies (5 atoms, 243 k-points, bands at 9 k-points): 1.8 min on 16 vCPUs (AMD EPYC)."]}}